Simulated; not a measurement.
{"formula": "Ra(BF4)2", "space_group": "C2/m", "property": "band gap", "method": {"name": "HSE06, without phonons or spin–orbit coupling, but for the values that name the coupling", "program": "dft"}, "notes": ["The change that spin–orbit coupling makes to the gap is from HSE06 made self-consistent with it.", "Coordinates of k are in the reciprocal axes of the conventional cell.", "The remaining notes are on the crystal's structure and ground state.", "Nearly all the compounds of Ra from which the hull is built are copies of like elements' compounds, so a missing competing phase is likelier than usual."], "structure": {"cell": {"a": 12.761, "b": 5.112, "c": 4.805, "beta": 111.36}, "sites": [["Ra", "2a", 0, 0, 0], ["B", "4i", 0.3484, 0, 0.2822], ["F", "4i", 0.2321, 0, 0.1483], ["F", "4i", 0.3975, 0, 0.0603], ["F", "8j", 0.1144, 0.2748, 0.5436]], "relaxed_in": "r²SCAN", "starting_structure": "a guess, made by putting other elements into another crystal's structure, with its cell estimated from like compounds, by learned potentials and a fit to DFT's volumes"}, "values": {"band_gap_eV": 10.41, "gap_type": "indirect, but nearly direct", "valence_top_at": "zone-boundary point k = (0, 0, 0.5)", "conduction_bottom_at": "Γ", "least_direct_gap_eV": 10.43, "least_direct_gap_at": "Γ", "band_gap_with_spin_orbit_eV": 10.41, "gap_type_with_spin_orbit": "indirect", "least_direct_gap_with_spin_orbit_eV": 10.44}, "ground_state": {"method": "r²SCAN", "program": "dft", "energy_above_hull_meV_per_atom": 0, "band_gap_eV": 9.03, "band_gap_with_spin_orbit_eV": 9.04, "magnetic_order": "none"}, "notes_on_the_results": {"on_the_method": {"known_error": "In our tests on 19 halides to which it gave over 6 eV, HSE06 was 2 eV narrower than the measured gap on average."}}, "run_times": {"this_property": ["HSE06 single point with band energies, 2 runs (11 atoms, 32 k-points): 10 s (bands at 1 k-point) and 16 s (bands at 4 k-points) on 16 vCPUs (Intel Xeon).", "HSE06+SOC single point with band energies (11 atoms, 32 k-points, bands at 1 k-point): 2.8 min on 32 vCPUs (Intel Xeon).", "Together these used 96 vCPU-minutes."]}}